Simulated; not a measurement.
{"material": "amorphous Ge₅₀Sn₁₂Te₃₈", "nominal_atomic_percent": {"Ge": 50.0, "Sn": 12.0, "Te": 38.0}, "how_its_cells_were_made": "A learned potential (a NEP) cooled 6 melts of about 100 atoms (starting temperature 1200 K) at 0.7 K/ps, under 0.3 GPa, and another, PET-MAD, annealed them. VASP, in r²SCAN+rVV10 without spin, then relaxed each glass's atoms and volume at 0 K. The melts were cooled under a load, which was chosen to bring six trial glasses near their measured densities. So fast a quench leaves more disorder than a real glass has, and the composition may really crystallise or unmix.", "cell": "Number 2 of 6. One cell's values scatter about the glass's.", "atoms_in_the_cell": {"Ge": 50, "Sn": 12, "Te": 38}, "structure": {"method": "A learned potential's quench, last relaxed in r²SCAN+rVV10 by our DFT code.", "cubic_cell_side_angstrom": 14.288, "positions_angstrom": {"Ge": [[2.48, 8.32, 14.17], [6.18, 7.14, 8.56], [4.91, 5.51, 12.35], [7.11, 3.29, 7.71], [2.39, 5.6, 9.25], [8.1, 12.23, 13.91], [3.76, 7.26, 7.89], [3.29, 8.6, 3.6], [11.58, 9.16, 9.02], [2.46, 6.04, 13.18], [2.48, 12.12, 1.5], [11.38, 9.69, 6.57], [13.61, 12.38, 7.16], [0.79, 4.47, 7.7], [11.01, 2.37, 11.18], [9.75, 5.9, 6.35], [2.6, 7.34, 5.67], [5.36, 1.41, 7.43], [1.26, 6.69, 11.13], [9.3, 8.34, 6.27], [9.26, 1.94, 13.05], [3.86, 2.06, 3.84], [12.68, 3.8, 12.34], [11.97, 6.77, 9.37], [1.95, 4.99, 5.54], [7.72, 9.0, 8.01], [3.38, 0.08, 2.18], [13.93, 0.14, 12.86], [13.14, 6.16, 11.5], [7.84, 4.51, 5.63], [12.01, 5.5, 5.55], [1.7, 12.71, 3.83], [2.94, 2.29, 7.69], [13.77, 0.39, 8.29], [4.49, 8.39, 1.31], [8.42, 2.51, 4.3], [7.49, 5.14, 9.28], [10.97, 3.28, 8.91], [9.92, 5.49, 8.74], [13.19, 2.77, 7.76], [1.39, 12.56, 13.51], [4.75, 0.5, 0.23], [7.09, 10.91, 11.99], [10.46, 10.59, 3.09], [2.26, 10.29, 12.66], [9.25, 9.43, 9.98], [1.45, 9.14, 10.63], [13.47, 6.31, 7.42], [7.06, 4.41, 11.58], [4.65, 11.12, 12.62]], "Sn": [[7.47, 11.61, 7.26], [12.1, 14.17, 0.77], [2.48, 12.53, 7.4], [5.35, 4.7, 2.58], [12.97, 9.85, 4.24], [11.5, 10.35, 12.68], [9.91, 5.71, 1.04], [14.16, 5.94, 1.48], [10.45, 0.75, 5.36], [7.09, 11.97, 4.24], [1.72, 3.54, 0.12], [8.22, 8.36, 12.37]], "Te": [[8.6, 12.06, 9.98], [1.13, 8.86, 2.09], [7.16, 14.27, 1.08], [9.59, 13.09, 3.14], [8.35, 9.09, 3.94], [12.13, 3.67, 0.67], [12.38, 7.62, 13.56], [13.28, 12.85, 4.54], [9.13, 1.58, 8.01], [1.51, 4.12, 3.18], [4.32, 4.13, 6.13], [3.62, 10.94, 4.79], [9.35, 10.08, 0.69], [10.13, 13.54, 12.91], [0.92, 0.78, 1.42], [9.4, 5.22, 12.44], [3.31, 9.73, 8.86], [12.28, 0.04, 10.48], [0.44, 8.52, 6.67], [13.25, 11.47, 0.44], [4.02, 3.85, 10.2], [3.92, 13.65, 12.31], [4.53, 3.08, 14.15], [12.64, 2.92, 5.16], [12.11, 6.89, 3.4], [7.96, 3.39, 1.84], [6.23, 0.86, 4.88], [5.16, 10.93, 1.03], [6.37, 6.52, 4.82], [6.34, 6.74, 0.58], [5.6, 7.85, 11.1], [2.1, 0.8, 5.52], [13.52, 10.55, 10.21], [0.68, 2.5, 11.87], [10.84, 12.2, 7.29], [1.79, 0.15, 9.51], [5.28, 13.11, 8.37], [7.05, 1.81, 11.5]]}}, "density": {"method": "The volume that VASP's r²SCAN+rVV10 gave after the learned potential's quench.", "known_error": "It was about 4% under the measured density in 32 chalcogenide glasses and films.", "g_per_cm3": 5.64}, "thermal_conductivity": {"method": "Calculated by the harmonic theory of Allen and Feldman, in r²SCAN+rVV10 without spin, by our plane-wave PAW DFT code. That relaxed the cell's atoms again at its volume, to 0.003 eV/Å, and found its force constants by perturbation theory, at 300 eV and Γ. They were interpolated to 4×4×4 wavevectors. The long-ranged forces of the Born charges are left out in this cell, where the filled and empty levels at that k-point, which may be a defect's, lie within 0.5 eV, and the levels there are smeared by 0.05 eV. A mode's diffusivity sums its couplings to the others by the heat flux, and we gave that sum's delta function a Gaussian's standard deviation of 0.34 meV, which is four spacings of the lower half of the modes. The modes have Bose–Einstein statistics, and the structure is frozen at every temperature. Anharmonicity, the long free paths of sound waves, any electrons' heat and a film's interfaces are left out.", "known_error": "It usually reads low, and it failed its check on changes. For about 35 chalcogenide glasses and films at room temperature, it gave a median of about 0.75 of the measured value, and 0.6 to 1.15 for eight in ten. Most bulk selenides read about 0.7, as did Ge₂Sb₂Te₅, the best-measured film, while one laboratory's films and two Te-rich glasses mostly read high. It followed the changes among bulk Ge–Ga–Se glasses, but among like tellurides it did worse than assuming none. Other temperatures are unchecked, and many such glasses soften or crystallise below 600 K.", "at_300_k_w_per_m_k": 0.192, "along_x_y_and_z_at_300_k_w_per_m_k": [0.204, 0.187, 0.185], "by_temperature_w_per_m_k": {"100 K": 0.174, "150 K": 0.185, "200 K": 0.189, "250 K": 0.191, "300 K": 0.192, "400 K": 0.193, "500 K": 0.193, "600 K": 0.194}}, "run_times": ["r²SCAN+rVV10 relaxation, perturbation theory and Allen–Feldman sums in our DFT code (100 atoms): 921 s on 16 vCPUs (AMD EPYC)."]}